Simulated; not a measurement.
{"formula": "Y4SiSe3", "space_group": "Cmmm", "property": "Bader charges", "method": {"name": "r²SCAN, with Bader's analysis of the density", "program": "our DFT code", "known_error": "In our tests on over 100 crystals, our DFT code's and VASP's mean charges of an element differed by 0.01 e in the median, and by about 0.3 e at most, in perchlorates, where our DFT code's match a calculation with all the electrons."}, "notes": ["Sites are numbered by element in the order of the structure's list, and are given only where an element's atoms differ by 0.05 e or more.", "A Bader charge is not an oxidation state: in a salt it's usually smaller, and in an alloy it also counts how the atoms share the space.", "Our own script averages the atoms' charges, and gives any maximum of the density on a bond between two like atoms of a non-metal or metalloid to those atoms.", "Electrons between the atoms, as in an electride, count as an atom's unless the density has a maximum there."], "structure": {"cell": {"a": 8.235, "b": 11.598, "c": 4.088}, "sites": [["Y", "4g", 0.2636, 0, 0], ["Y", "4j", 0, 0.259, 0.5], ["Si", "2c", 0.5, 0, 0.5], ["Se", "2d", 0, 0, 0.5], ["Se", "4e", 0.25, 0.25, 0]], "relaxed_in": "r²SCAN", "starting_structure": "a calculated one from the Alexandria database"}, "values": {"mean_charges_e": {"Y": 1.73, "Si": -2.23, "Se": -1.56}, "charges_of_unlike_sites_e": {"Se1": -1.52, "Se2": -1.58}, "mean_basin_volumes_Å3": {"Y": 16.1, "Si": 33.7, "Se": 32.4}}, "ground_state": {"method": "r²SCAN", "program": "our DFT code", "energy_above_hull_meV_per_atom": 3, "magnetic_order": "none"}, "run_times": {"this_property": ["Our DFT code, r²SCAN single point with Bader charges (8 atoms, 432 k-points): 28 s on 4 vCPUs (AMD EPYC)."]}}